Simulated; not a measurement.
{"material": "amorphous Si₀.₆Zn₀.₄O₁.₆ on monolayer WSe₂", "family": "amorphous insulators on monolayer channels", "design": {"channel": "WSe2", "host": "Si", "guest": "Zn", "share": 0.4, "nitrogen": 0}, "what": "band alignment of amorphous Si₀.₆Zn₀.₄O₁.₆ and monolayer WSe₂, as the mean of 11 stacks", "method": "A stack is periodic, with one perfect trigonal prismatic sheet of 12 formula units between the two faces of a film of the insulator. The film was melted and quenched alone by the learned potential PET-MAD, with every mass set to 25 u, and four hydrogens on each face, which extra anions balance (two H₂O in an oxide). Restraints kept it within 21 Å, the anions apart, and each hydrogen on an anion near its face. That potential, with D3's dispersion, laid the sheet on the film and set the stack's height. Then r²SCAN+rVV10 relaxed its atoms for up to about eight steps at Γ, and r²SCAN at one other k-point lined up the sheet and the film's middle by the potentials at their atoms. The insulator's edges are medians over 6 cells of the glass alone, which PET-MAD quenched and r²SCAN relaxed. They are from PBE0 with 1/ε∞ of exact exchange, in one snapshot of PET-MAD's zero-point and 300 K vibrations. The sheet is cut from the 2H crystal, as r²SCAN+rVV10 relaxes that. Its edges are the free sheet's in HSE06, each moved as spin–orbit coupling moves r²SCAN's. The code is our DFT code, but for the crystal, the spin–orbit shifts and the glass's ε∞, which are VASP's. VASP is version 6.6.1, in our patched build r9 for the channel, and its unpatched build for the permittivity. Stacks and cells of the glass are tested by their structures, with limits of our own, and those that fail are left out of the means. A stack fails if its film flew apart in the melt, if its film is polarised, if it holds a molecule of N₂, or if it partly crystallised. A cell of the glass fails for either of the last two reasons, and also counts as partly crystallised if neighbouring cations' bond-order vectors q₆ overlap by over 0.5 on average. One with a bond between two anions is also run in r²SCAN on 2×2×2 k-points, and fails unless it has a gap of at least 0.5 eV there. Any that fail several tests are counted under only one. The method's own check against measurements was made without these tests. A film counts as polarised if its ions' formal charges, such as −2 for O, add up to a dipole of over 15 e Å, or if its potential varies by over 1 eV with depth. That potential is r²SCAN's at the atoms, less the bulk glass's, averaged over each of six layers 3 Å deep, and without the part that the two surfaces share in the median of this design's films. The optical permittivity is from r²SCAN in VASP.", "check_against_measurements": {"summary": "This method failed its check, against 20 barriers for holes by photoemission on MoS₂ and WS₂ of one or more layers. A change of insulator was 1.31 eV off (root mean square), where 0.5 was allowed and predicting no change gives 1.28. The values were 1.0 eV off, and the worst, one each of TiO₂ and ZnO, 2.5 eV. Three changes of channel on silica were 0.95 eV off, against 0.57. Six conduction edges by internal photoemission were from 0.4 eV too low to 1.4 eV too high. These figures are from before hydrogen was tethered to the anions in the melt. The channel's gap, which the barrier for electrons subtracts, is unchecked, as are the density, the permittivity and the bonds.", "properties": {}}, "caveats": ["A stack has a gap if r²SCAN gives it over 0.3 eV at its one k-point. The others are averaged in, and the mean is unsound if they are the majority.", "By our own rule, a cell is partly crystallised if its cations' strongest Bragg peak is over half a perfect crystal's. Glassy ones have 0.15 to 0.4 of it, and some lie between.", "The hybrid's gaps of these glasses can miss those of real films by about 2 eV either way. Silica's is 9.9 eV against a measured 8.9 (Afanas'ev and Stesmans, 2000).", "The quick quench leaves defects in some films, such as molecules of water, or silicon with under four anions."], "caution": "Some of these results are doubtful; see the notes after them.", "against_photoemission": "This very pair wasn't compared. In the check's SiO₂ on multilayer WSe₂, the insulator's conduction edge over the channel's valence edge is 0.41 eV below one group's measured value. This design may miss by another amount.", "percent_of_stacks_with_a_gap": 100.0, "channel_gap_ev": 1.763, "values": {"electron_barrier_ev": 1.449, "hole_barrier_ev": 3.807, "insulator_gap_ev": 7.018, "density_g_cm3": 3.033, "optical_permittivity": 2.444}, "standard_errors_of_sampling": {"electron_barrier_ev": 0.154, "hole_barrier_ev": 0.157, "insulator_gap_ev": 0.053, "density_g_cm3": 0.031, "optical_permittivity": 0.019}, "standard_deviation_between_stacks_ev": 0.493, "with_the_glass_edges_from": {"r2scan": {"electron_barrier_ev": 0.264, "hole_barrier_ev": 1.527}, "hse06": {"electron_barrier_ev": 0.649, "hole_barrier_ev": 2.415}, "dielectric_dependent_pbe0_at_rest": {"electron_barrier_ev": 1.558, "hole_barrier_ev": 3.889}}, "tests_of_the_structures": {"stacks": {"calculated": 16, "passed": 11, "polarised": 5}, "cells_of_the_glass": {"calculated": 6, "passed": 6}}, "estimate_for_four_sheets": {"how": "No such stack was calculated. Four free sheets' edges are placed by the potentials at their outermost sheet's atoms, in the monolayer's line-up. They are from a 6×6 k-mesh, which can widen the gap by about 0.1 eV.", "electron_barrier_ev": 1.565, "hole_barrier_ev": 3.864, "channel_gap_ev": 1.59}, "definitions": "The barrier for holes is the channel's valence edge less the insulator's, and that for electrons is the insulator's conduction edge less the channel's. By our own rule, the glass's valence edge passes over one filled level for every 20 anions, which in oxides usually puts it 0.2 to 0.7 eV under the highest, and with nitrogen can put it further. Its conduction edge passes over up to as many empty levels that are spread over fewer than ten atoms.", "notes_on_the_results": {"caveats": ["The barriers rest on the dipoles of the film's faces, which the potential and the assumed amount of hydrogen set, and the standard errors leave that out. The potential feels no long-range field, and nothing keeps a film unpolarised. So a stack's barriers are for the film's middle, between faces whose own can differ by up to 1 eV in the stacks that count. An insulator that is grown on a sheet may meet it quite differently, and its screening of the sheet's gap isn't included."]}, "run_times": ["r²SCAN and HSE06 on the channel in our DFT code, 2 runs (3 to 12 atoms): 24 to 45 s each on 16 vCPUs (AMD EPYC, Intel Xeon).", "melt, quench and vibrations of the glass with PET-MAD, 6 runs (122 atoms): 2,697 to 2,878 s each on 4 vCPUs (AMD EPYC).", "r²SCAN relaxation of the glass in our DFT code, 6 runs (122 atoms): 126 to 571 s each on 16 vCPUs (AMD EPYC).", "levels of the glass in our DFT code, once with HSE06 and twice with dielectric-dependent PBE0, 6 runs (122 atoms): 327 to 567 s each on 16 vCPUs (AMD EPYC, Intel Xeon).", "melt and quench of the film with PET-MAD, 16 runs (155 atoms): 1,751 to 3,048 s each on 4 vCPUs (AMD EPYC).", "relaxation of the sheet on the film with PET-MAD and D3, 16 runs (191 atoms): 225 to 1,065 s each on 4 vCPUs (AMD EPYC).", "r²SCAN+rVV10 relaxation of the stack in our DFT code, 16 runs (191 atoms): 89 to 260 s each on 16 vCPUs (AMD EPYC, Intel Xeon)."]}